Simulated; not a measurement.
{"formula": "KLuW2O8", "space_group": "C2/c", "property": "sound speeds, the Debye temperature, and rough estimates of the thermal conductivity", "method": {"name": "Christoffel's equation for sound, starting from the crystal as relaxed in vdW-DF3-opt2", "program": "VASP 6.6.1", "run_in": "vdW-DF3-opt2", "by_quantity": ["Debye temperature, longitudinal speed of sound, transverse speed of sound: vdW-DF3-opt2, from the elastic constants"], "in_general": "The elastic constants, from strained cells in the ground state's own method, give the speeds and the Debye temperature. Cahill's model gives the conductivity of a glass, and Slack's formula a rough one for the crystal, with no scattering calculated and the anharmonicity guessed from Poisson's ratio. In our test on 51 measured crystals, with r²SCAN's elastic constants, Slack's was typically off by a factor of 2.6, either way. The ground state's own program gives the stresses. Our own scripts fit the elastic constants to them, and apply the published formulas."}, "values": {"longitudinal_sound_speed_of_a_polycrystal_in_km/s": 4.54, "shear_sound_speed_of_a_polycrystal_in_km/s": 2.29, "Debye_mean_of_the_sound_speeds_in_km/s": 2.51, "highest_sound_speed_in_any_direction_in_km/s": 5.2, "lowest_sound_speed_in_any_direction_in_km/s": 1.3, "acoustic_impedance_of_a_polycrystal_in_MRayl": 34.6, "Debye_temperature_from_the_elastic_constants_in_K": 319, "least_lattice_thermal_conductivity_at_300_K_by_Cahill's_model_in_W/(m_K)": 0.84, "lattice_thermal_conductivity_at_300_K_by_Slack's_formula_in_W/(m_K)": 1.4}, "structure": {"cell": {"a": 10.635, "b": 10.26, "c": 7.476, "beta": 130.77}, "sites": [["K", "4e", 0, 0.2024, 0.25], ["Lu", "4e", 0, 0.7726, 0.25], ["W", "8f", 0.1982, 0.5003, 0.2347], ["O", "8f", 0.022, 0.3899, 0.9681], ["O", "8f", 0.1239, 0.0849, 0.6865], ["O", "8f", 0.1924, 0.4242, 0.4472], ["O", "8f", 0.221, 0.1592, 0.1208]], "relaxed_in": "vdW-DF3-opt2", "starting_structure": "a measured one from the Crystallography Open Database"}, "notes_on_the_results": {"notes": ["Sound, from the elastic constants by VASP's vdW-DF3-opt2: in a polycrystal 4.54 km/s lengthwise and 2.29 in shear, from a bulk modulus of 104 GPa, a shear modulus of 39.9 GPa and a density of 7.63 g/cm³. Its acoustic impedance is 34.6 MRayl.", "The three waves' speeds in km/s are 4.21, 2.87 and 1.67 along a; 4.81, 3.06 and 1.30 along b; 4.90, 2.93 and 2.42 along c. Over all directions they range from 1.30 to 5.20.", "Debye temperature: 319 K, from a mean speed of 2.51 km/s, which is over the single crystal's directions and weights the slowest waves most.", "Cahill's model gives 0.84 W/(m K) at 300 K for the conductivity that its lattice would have as a glass, which is roughly the least that it could have.", "Slack's formula gives 1.4 W/(m K) at 300 K, for 24 atoms in the primitive cell and a Grüneisen parameter of 1.97, which is only guessed from Poisson's ratio, 0.33. No scattering of phonons was calculated."]}, "run_times": {"this_calculation": ["The learned potential PET-OMat, finite-difference Hessian to precondition DFT's relaxation, 9 runs (24 atoms): 12 to 16 s each on 4 vCPUs (AMD EPYC), summing to 2.2 min.", "VASP, vdW-DF3-opt2 relaxation in a fixed cell for the elastic constants, 9 runs (24 atoms, 60 k-points): from 4.7 min (2 steps) to 24 min (4 steps) on 32 vCPUs, summing to 1.7 h.", "Together these used 56 vCPU-hours."]}}